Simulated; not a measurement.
{"formula": "Hf3S", "space_group": "Cmcm", "property": "plasma frequency and Fermi velocity", "method": {"name": "r²SCAN", "program": "The DFT code and BoltzTraP2 26.3.1", "known_error": "In our tests on 28 metals, its plasma frequencies missed the measured ones by 13% in the median and were mostly too high, most of all in the magnets Fe and FeSn, at 1.7 and 2.6 times the measured."}, "notes": ["BoltzTraP2 interpolated the bands from 258 irreducible k-points. The sums over the Fermi surface are at 300 K, without spin–orbit coupling. The plasma frequency is Drude's, unscreened. All electrons are taken to have one mean free path λ, which isn't calculated. Correlations that make electrons heavier are left out."], "structure": {"cell": {"a": 3.471, "b": 10.084, "c": 8.604}, "sites": [["Hf", "4c", 0, 0.0666, 0.25], ["Hf", "8f", 0, 0.3647, 0.0448], ["S", "4c", 0, 0.7782, 0.25]], "relaxed_in": "r²SCAN", "starting_structure": "a calculated one from the Alexandria database"}, "values": {"plasma_frequency_eV": 3.12, "rms_fermi_velocity_1e5_m_per_s": 3.4, "resistivity_times_mean_free_path_1e-16_ohm_m2": 18.5, "lowest_plasma_frequency_eV": 2.69, "highest_plasma_frequency_eV": 3.54, "resistivity_times_mean_free_path_along_best_axis_1e-16_ohm_m2": 14.5, "resistivity_times_mean_free_path_along_worst_axis_1e-16_ohm_m2": 27.1}, "ground_state": {"method": "r²SCAN", "program": "dft", "energy_above_hull_meV_per_atom": 95, "magnetic_order": "none"}, "notes_on_the_results": {"notes": ["The plasma frequency is 3.54 eV along a, 3.06 along b and 2.69 along c, with a root mean square of 3.12.", "The resistivity times λ is 14.5 × 10⁻¹⁶ Ω m² along a, 17.8 along b and 27.1 along c, with a harmonic mean of 18.5."]}, "run_times": {"this_property": ["r²SCAN single point with band energies (8 atoms, 288 k-points, bands at 120 k-points): 48 s on 4 vCPUs (Intel Xeon).", "r²SCAN single point with band energies, 2 runs (8 atoms, 288 k-points): 11 s (bands at 258 k-points) and 16 s (bands at 320 k-points) on 16 vCPUs (AMD EPYC).", "BoltzTraP2, band interpolation and Boltzmann transport, 2 runs (8 atoms, 6 bands): 3 s (120 irreducible k-points) and 3 s (258 irreducible k-points) on 4 vCPUs (AMD EPYC).", "Together these used 11 vCPU-minutes."]}}